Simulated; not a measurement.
{"formula": "GdScV2O8", "space_group": "I-4m2", "property": "band gap", "method": {"name": "HSE06, without phonons or spin–orbit coupling", "program": "dft", "known_error": "In our tests on 35 oxides of early transition metals to which it gave over 4 eV, HSE06's gap was always wider than the measured one, mostly an edge of absorption, by 1.0 eV on average."}, "notes": ["HSE06 with spin–orbit coupling isn't set up here for magnets.", "The remaining notes are on the crystal's structure and ground state.", "r²SCAN can choose the wrong magnetic order, or give one to a crystal that really has none."], "caution": "The crystal's structure or ground state is in some doubt; see the notes after the results.", "values": {"band_gap_eV": 4.29, "gap_type": "direct", "valence_top_at": "Γ", "conduction_bottom_at": "Γ", "least_direct_gap_eV": 4.29, "band_gap_with_spin_orbit_eV": null}, "structure": {"cell": {"a": 7.018, "c": 6.208}, "sites": [["Gd", "2a", 0, 0, 0], ["Sc", "2c", 0, 0.5, 0.25], ["V", "2b", 0, 0, 0.5], ["V", "2d", 0, 0.5, 0.75], ["O", "8i", 0.1924, 0, 0.6695], ["O", "8i", 0.3192, 0, 0.0678]], "relaxed_in": "r²SCAN", "starting_structure": "a calculated one, made by putting other elements into a structure from the Materials Project or the Crystallography Open Database and relaxing it with the learned potential PET-OMat"}, "ground_state": {"method": "r²SCAN", "program": "dft", "energy_above_hull_meV_per_atom": 26, "band_gap_eV": 3.14, "magnetic_order": "ferromagnetic", "kind_of_order_is_decided_in_this_method": false}, "notes_on_the_results": {"notes": ["Both edges belong to the majority spin.", "The remaining notes are on the crystal's structure and ground state.", "The magnetic order is undecided, since the lowest states are too close to rank with confidence."]}, "run_times": {"this_property": ["HSE06 single point (12 atoms, 32 k-points, spin-polarised): 9 s on 16 vCPUs (AMD EPYC)."]}}